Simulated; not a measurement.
{"formula": "Ba2CaMg3", "space_group": "P4/mmm", "property": "optical response and colour of a metal", "method": {"name": "r²SCAN", "program": "dft", "known_error": "In our tests on 21 metals, its reflectance near 633 nm missed the measured one by 4 percentage points in the median, but by 19 to 28 in copper, TiN and AuAl₂, and in an earlier test by 38 in VN."}, "notes": ["The spectrum is that of independent particles, without local fields or spin–orbit coupling. The free electrons' damping isn't calculated, but taken as 0.1 eV. The transitions between bands are smeared by 0.1 eV, and their lifetimes, which would smooth peaks and dips, are left out.", "A reflectance is a flat surface's at normal incidence, and the colour is that of its mirror reflection in daylight. They and ε are means over polarisations. The film is free-standing and has that mean ε, and the sunlight is AM1.5G. The sphere is far smaller than the wavelength, and a value for a range is a mean over photon energy. The dip is the lowest clear local minimum from 390 to 750 nm, and its place is only rough.", "The lowest plasmon is taken as the first energy at which ε₁ rises through zero with an ε₂ under 2, or under 5 if that zero is sharp. The strongest peak of energy loss can lie far higher. Over 8 eV ε₁ often grazes zero, so the plasmon can be many eV wide, and another zero could have counted. Its energy hasn't been tested against measurement."], "values": {"unscreened_plasma_energy_of_free_electrons_eV": 3.71, "least_unscreened_plasma_energy_over_polarisations_eV": 3.4, "polarisation_of_plasmon_and_onset": "across c", "lowest_plasmon_eV": 8.55, "interband_onset_eV": null, "reflectance_percent": {"450 nm": 58, "550 nm": 56, "633 nm": 52, "650 nm": 52}, "permittivity_at_633_nm": {"ε1": -3.6, "ε2": 12}, "dip_in_reflectance": {"wavelength_nm": 630, "reflectance_percent": 52}, "interband_ε2": {"0.5 eV": 67, "0.75 eV": 37, "1 eV": 15, "1.25 eV": 9.6, "1.5 eV": 11, "2 eV": 11, "3 eV": 5.5, "5 eV": 2.3}, "plasmonic_quality_−ε1/ε2_at_633_nm": 0.31, "colour_CIELAB": {"L*": 79, "a*": -2, "b*": -2, "C*": 3}, "sunlight_absorbed_by_an_opaque_piece_percent": 37, "daylight_through_a_10_nm_film_percent": 36, "width_of_hyperbolic_range_eV": 0.0, "absorption_of_a_small_sphere_in_water_um2_per_um3": {"400 to 700 nm": 31, "700 to 1350 nm": 9.6}, "mean_interband_ε2_from_800_to_2500_nm": 24}, "structure": {"cell": {"a": 4.21, "c": 12.912}, "sites": [["Ba", "2g", 0, 0, 0.3208], ["Ca", "1a", 0, 0, 0], ["Mg", "1d", 0.5, 0.5, 0.5], ["Mg", "2h", 0.5, 0.5, 0.1366]], "relaxed_in": "r²SCAN", "starting_structure": "a calculated one from the Alexandria database"}, "ground_state": {"method": "r²SCAN", "program": "dft", "energy_above_hull_meV_per_atom": 37, "magnetic_order": "none"}, "notes_on_the_results": {"notes": ["The free electrons' plasma energy is 3.71 eV (3.9 across c and 3.4 along c). The plasmon is given for light polarised across c, where the crystal conducts best. With the transitions between bands, the lowest plasmon lies at 8.55 eV, where that polarisation's ε₁ rises through zero and ε₂, with the free electrons' part, is 0.25. By axis, the lowest plasmons are: none under 8 eV across c and 7.36 eV along c.", "Up to 8 eV, the mean ε₂ of the transitions between bands has a local peak of 0.75 at 7.6 eV. For light polarised across c, the ε₂ of the transitions between bands is already over 1 at 0.3 eV, the lowest energy that is looked at, so no onset is given. A clear window, in which it stays under 1 just above the plasmon, is looked for only where the plasmon lies under 5 eV.", "Between 0.5 and 5 eV, a small sphere of it in water absorbs with its most prominent peak at 4.19 eV, where its cross-section for each volume is 171 μm² per μm³ and ε is −2.8 + 2.4i. The sphere's plasmon needs ε₁ near −3.5 and a small ε₂.", "From 7.36 eV to 7.42 eV, ε₁ is negative for one polarisation and positive for another. But to count as hyperbolic it has to be larger in size than ε₂ in both, and no such range is 0.05 eV wide. Within that stretch it comes nearest at 7.40 eV, where ε is −0.25 + 0.48i across c and 0.02 + 0.82i along c."]}, "run_times": {"this_property": ["r²SCAN single point with independent-particle optics (6 atoms, 256 k-points, 128-point k-mesh for the optics, 108 bands, k·p interpolation between the k-points): 60 s on 4 vCPUs (AMD EPYC)."]}}